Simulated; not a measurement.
{"formula": "Ag3CuS2", "space_group": "I4_1/amd", "property": "relaxed structure and ground state", "method": {"name": "BEEF-vdW", "program": "VASP 6.6.1", "in_general": "The crystal is relaxed with density functional theory in VASP, a plane-wave PAW code, using BEEF-vdW, a nonlocal van der Waals functional that was trained on molecules, solids and surfaces, with spin. DFT starts from a learned potential's guess (PET-MAD or PET-OMat) where that lies near the starting structure, and from the starting structure too where the guess goes far. A few collinear magnetic orders are tried wherever a moment survives, and the relaxation keeps the starting symmetry unless such an order lowers it. All this is at 0 K, for perfectly ordered crystals, without zero-point energy, spin–orbit coupling or a Hubbard U. VASP gives the energies, forces and stresses, and our own optimiser moves the atoms and the cell, with the stress corrected for the finite cutoff."}, "values": {"volume_Å3_per_atom": 20.1, "density_g_per_cm3": 6.21, "formation_energy_eV_per_atom": -0.076, "band_gap_eV": 0.32, "least_direct_gap_eV": 0.32, "magnetic_order": "none"}, "structure": {"origin_choice": 2, "cell": {"a": 9.026, "c": 11.84}, "sites": [["Ag", "8c", 0, 0, 0], ["Ag", "16g", 0.3162, 0.5662, 0.875], ["Cu", "8e", 0, 0.25, 0.2166], ["S", "16h", 0, 0.0077, 0.2131]], "relaxed_in": "BEEF-vdW", "starting_structure": "a measured one from the Crystallography Open Database", "before_relaxation": {"space_group": "I4_1/amd", "origin_choice": 2, "cell": {"a": 8.671, "c": 11.757}, "sites": [["Ag", "8c", 0, 0, 0], ["Ag", "16g", 0.3119, 0.5619, 0.875], ["Cu", "8e", 0, 0.25, 0.2153], ["S", "16h", 0, 0.001, 0.2125]]}}, "measured": ["Measured at an unlisted temperature: a = 8.671 Å and c = 11.757 Å (Baker et al., Australian Journal of Chemistry, 1992; COD 9012598). The relaxed volume is 9.1% larger. In the measured cell, the relaxed fractional coordinates put every atom within 0.06 Å of its measured place."], "notes_on_the_results": {"notes": ["Relaxed Ag₃CuS₂: space group I4_1/amd, 24 atoms in the primitive cell, 20.10 Å³ per atom, 6.21 g/cm³", "Neighbours: Ag1 has 6 S (2 at 2.52 and 4 at 3.27 Å, the nearest two 180° apart) and 4 Ag at 3.27 Å. Ag2 has 4 S (2 at 2.59 and 2 at 3.08 Å, the nearest two 144° apart), 2 Cu at 3.00 Å and 6 Ag (2 at 3.19, 2 at 3.27 and 2 at 3.32 Å). Cu has 2 S at 2.19 Å (178° apart) and 4 Ag at 3.00 Å. S has 1 Cu at 2.19 Å and 7 Ag (3 at 2.52 to 2.59 and 4 at 3.08 to 3.27 Å). The shortest Cu–Cu distance is 3.75 Å.", "Formation energy: −0.076 eV per atom, from fcc Ag (space group Fm-3m), fcc Cu (space group Fm-3m) and orthorhombic S₈ (space group Fddd).", "Magnetism: no moments survive from a start with parallel spins.", "Band gap (BEEF-vdW): 0.32 eV, direct, at Γ."]}, "run_times": {"this_calculation": ["VASP, BEEF-vdW single point, 3 runs (24 atoms): from 2.5 min (4×4×4 k-mesh) to 3.4 min (75 k-points) on 32 vCPUs, summing to 8.4 min.", "The learned potential PET-OMat, finite-difference Hessian to precondition DFT's relaxation (24 atoms): 11 s on 4 vCPUs (AMD EPYC).", "VASP, BEEF-vdW relaxation (24 atoms, 3×3×3 k-mesh, 4 steps): 5.8 min on 32 vCPUs (AMD EPYC).", "VASP, BEEF-vdW single point with band energies (24 atoms, 75 k-points, bands at 37 k-points): 5.5 min on 32 vCPUs (Intel Xeon).", "Together these used 11 vCPU-hours."]}}